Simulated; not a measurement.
{"material": "A free film of tetragonal (P4₂/nmc) HfO2 with (112) faces, 8 layers of cations thick, at its crystal's own lattice, with 3 × (HCl taken up) on each face of the cell", "series": ["A free film of tetragonal (P4₂/nmc) HfO2 with (112) faces, 8 layers of cations thick, at its crystal's own lattice, with both faces ended alike. What changes is the ending.", "A free film of HfO2 with faces that come from the fluorite cube's {110}, 8 layers of cations thick, at its crystal's own lattice, with 3 × (HCl taken up) on each face of the cell. What changes is the phase and its face.", "A free film of tetragonal (P4₂/nmc) HfO2 with (112) faces, 8 layers of cations thick, at its crystal's own lattice, with n × (HCl taken up) on each face of the cell. What changes is the number n.", "A free film of a compound in the phase tetragonal (P4₂/nmc) with (112) faces, 8 layers of cations thick, at its crystal's own lattice, with 3 × (HCl taken up) on each face of the cell. What changes is the compound."], "method": "Plane-wave PAW DFT in VASP 6.6.1, with static nuclei and a 600 eV cutoff, on a neutral periodic film of Hf16O32Cl6H6 with 14 Å of vacuum and a dipole correction. It was cut from the crystal's r²SCAN+rVV10 structure (indexed on a cell of 3.565, 3.565 and 5.157 Å at 90.0°, 90.0° and 90.0°), with a face of 5.042 × 7.212 Å at 90.0°. Energies are on a 2×1 k-mesh that is shifted off Γ. Levels are on a 2×2 one with Γ, which can miss a band's edge, and so are HSE06's energies, as differences from r²SCAN+rVV10's. One-shot HSE06 is HSE06's energy and levels on r²SCAN+rVV10's orbitals, without self-consistency. There is no vibrational energy, substrate or electrode. The learned potential PET-MAD, with an electrostatic term of ours, relaxed 855 arrangements of a face on 2 cuts of the crystal, with the inside held, and then 111 whole films. It also relaxed 9 starts made from the forms that like films take at another thickness or strain, in a smaller cell or in a like compound. This film comes from such a start. With steps from PET-MAD, r²SCAN+rVV10 relaxed 8 structures, and this is the lowest that keeps the phase. The others ended -0.42, +0.43, -0.44, -0.44, +0.46, -1.04 and -1.16 eV from it. One that only DFT keeps may have little or no barrier against leaving its phase. No larger cell was searched, and no other phase unless this film or a like one fell into it. Every atom was free, with no symmetry. The other functionals' values are single points on that structure and on its crystal's. By our own marks, a film keeps its phase if at most a twentieth of its middle layers' bonds break, as few are new, and as vectors they lie within 0.3 Å of the crystal's on average, and keep 40% of the differences between their lengths. A bond that moves by over 1.2 Å counts as broken.", "known_errors": ["We have no measured energy for this sort of ending.", "The crystals' ionisation energies in HSE06, one-shot or self-consistent, against 9 from photoemission on oxides and GaN: 7% off on average (our mark is 10%), and 3 are too large in size; the changes between them are 71% off (mark 50%), and 24 of 27 go the right way. This missed our marks.", "A search with twice the effort, from another seed, found a lower form, by over 0.02 J/m², in 3 of 34 films with an ending or moved ions that keep their phase. The largest gain was 0.09 J/m², or 8% of their mean surface energy.", "The records give the forms so found, but a film with no such start may have missed as much.", "With hydrogen on the faces, the levels depend on which of several nearly tied arrangements is lowest. In 33 of our first 94 watered films with several forms, those within 0.1 eV of each other differed by over 0.5 eV in the vacuum's step, and by up to 1.9 eV, or 30% of an ionisation energy.", "In PBEsol, Quantum ESPRESSO's energies for each area differ from VASP's by 1.1% on average, in 82 of our bare films.", "On average over the 348 of our bare HfO2 films that had both, one-shot HSE06 differs from self-consistent HSE06 by 0.3% in the energy for each area, +0.05 eV (+0.6%) in the ionisation energy and +0.13 eV (+2.5%) in the gap.", "Another code, our DFT code, with its own PAW files, puts the polar, antipolar and tetragonal crystals' r²SCAN+rVV10 energies over the monoclinic's within 2.1 meV per cation of VASP's, and within 3.5%."], "doubts": ["Some of these results are doubtful; see the notes after them."], "thickness_at_the_crystal's_density_nm": 1.44, "r²SCAN+rVV10_phase": "Of the 96 bonds that its middle has as cut, it has broken 2, and it has made 0 new. As vectors they lie 0.17 Å from the crystal's, and have 101% of the differences between their lengths. The coordination there is 6.7. So it keeps its phase. It is only metastable, as another film that was found lies 1.16 eV a cell (72 meV per cation) lower in r²SCAN+rVV10, at the same lattice. Of the 96 bonds that that one's middle has as cut, it has broken 12, and it has made 0 new. As vectors they lie 0.49 Å from the crystal's, and have 130% of the differences between their lengths. The coordination there is 6.7. So it has left its phase, as it was cut. Of the compound's crystals that we calculated, each turned and strained to fit, the nearest to its middle is polar orthorhombic (Pca2₁), with the atoms a root-mean-square 0.09 Å off, and the next is rhombohedral (R3), at 0.28 Å.", "energies": {"about": "The film's energy over that of its crystal and the gases, for the area of its two faces, so it's their mean. The cell takes up 6 HCl, as free molecules at 0 K.", "surface_energy_J_per_m2": {"r²SCAN+rVV10": -0.282, "r²SCAN": -0.266, "PBEsol": -0.352, "LDA": -0.626, "one-shot HSE06": -0.197}, "the_compound's_usual_phase": "monoclinic (P2₁/c)", "the_film's_energy_over_that_phase's_crystal_and_the_gases_meV_per_cation": {"r²SCAN+rVV10": 47.7, "r²SCAN": 72.0, "PBEsol": 34.8, "LDA": -63.0, "one-shot HSE06": 99.5}, "its_own_crystal's_part_of_that_meV_per_cation": {"r²SCAN+rVV10": 127.8, "r²SCAN": 147.5, "PBEsol": 134.8, "LDA": 114.6, "one-shot HSE06": 155.5}, "coverage": "8.25 × (HCl taken up) per nm²", "energy_of_the_change_from_the_bare_film_eV": {"for": "each (HCl taken up)", "r²SCAN+rVV10": -1.793, "r²SCAN": -1.589, "PBEsol": -1.556, "LDA": -1.921, "one-shot HSE06": -1.43, "methods_agree_on_the_sign": "yes"}}, "r²SCAN+rVV10_stress": {"about": "The film's stress beyond its crystal's, as the mean of its two faces. It's positive where a face would shrink, and x is along the cell's first axis.", "surface_stress_N_per_m": {"xx": -2.35, "yy": -0.6, "xy": -0.55}}, "levels_eV": {"the_top's_vacuum_over_the_bottom's": {"r²SCAN+rVV10": 0.16, "r²SCAN": 0.16, "PBEsol": 0.16, "LDA": 0.16}, "about_the_edges": "Against the vacuum beside each face. The film's own edges are its last filled and first empty levels, wherever in the film they lie. The crystal's edges are those of the bulk, placed by the mean potential at the middle layers' cations, so they leave out surface states and confinement.", "the_film's_own_edges": {"r²SCAN+rVV10": {"top": {"ionisation_energy": 8.09, "electron_affinity": 4.02}, "bottom": {"ionisation_energy": 7.93, "electron_affinity": 3.86}, "gap": 4.07}, "one-shot HSE06": {"top": {"ionisation_energy": 8.75, "electron_affinity": 3.53}, "bottom": {"ionisation_energy": 8.59, "electron_affinity": 3.37}, "gap": 5.22}}, "the_crystal's_edges": {"r²SCAN+rVV10": {"top": {"ionisation_energy": 8.99, "electron_affinity": 3.82}, "bottom": {"ionisation_energy": 8.83, "electron_affinity": 3.66}, "gap": 5.17}, "one-shot HSE06": {"top": {"ionisation_energy": 9.7, "electron_affinity": 3.35}, "bottom": {"ionisation_energy": 9.55, "electron_affinity": 3.2}, "gap": 6.35}}, "change_in_the_crystal's_ionisation_energy_from_the_bare_film_as_the_faces'_mean": {"r²SCAN+rVV10": 2.65, "one-shot HSE06": 2.65, "methods_agree_on_the_sign": "yes"}}, "r²SCAN+rVV10_structure": {"about": "Coordinations are Hoppe's effective ones, with their weighted bond lengths. An anion's charge is Bader's, with its hydrogens'. A face's anions are those down to 1.2 Å under its outer layer of cations.", "space_group_within_0.05_A": "P1", "its_cut_leaves_two_like_faces": true, "the_crystal": {"coordination": 6.8, "bond_A": 2.143, "bader_charge_e": 2.67, "anions": ["8 O on 4 cations at 2.21 Å, -1.34 e"]}, "layers_of_cations_from_the_top": {"coordination": [7.2, 6.2, 7.6, 6.3, 6.9, 6.2, 6.7, 6.3], "bond_A": [2.241, 2.12, 2.182, 2.12, 2.154, 2.104, 2.157, 2.198], "bader_charge_e": [2.63, 2.64, 2.7, 2.66, 2.68, 2.66, 2.66, 2.62]}, "spacings_between_them_A": [1.766, 1.791, 1.82, 1.789, 1.815, 1.839, 1.833], "their_changes_from_the_crystal's_percent": [-2.0, -0.6, 1.0, -0.8, 0.7, 2.0, 1.7], "each_face's_anions_and_any_foreign_ones_inside": {"top": ["2 Cl on 1 cation at 2.60 Å, -0.67 e", "1 Cl on 3 cations at 2.70 Å, -0.68 e", "2 O on 3 cations at 2.06 Å, -1.28 e", "1 OH on 3 cations at 2.26 Å, -0.69 e", "1 OH2 on 1 cation at 2.15 Å, +0.01 e"], "bottom": ["2 Cl on 1 cation at 2.50 Å, -0.66 e", "1 Cl on 2 cations at 2.63 Å, -0.69 e", "3 O on 3 cations at 2.08 Å, -1.29 e", "1 OH on 3 cations at 2.25 Å, -0.69 e", "1 OH2 on 1 cation at 2.20 Å, -0.01 e"]}, "cell_A": [[5.042, 0.0, 0.0], [0.0, 7.212, 0.0], [0.0, 0.0, 31.4]], "fractional_positions": {"Cl": "0.1521 0.8512 0.7768; 0.7178 0.4658 0.7738; 0.6810 0.0629 0.7303; 0.9072 0.6855 0.2801; 0.7890 0.1437 0.2349; 0.4075 0.5575 0.2232", "H": "0.3834 0.3266 0.7727; 0.2134 0.1360 0.7719; 0.4094 0.5784 0.7370; 0.0866 0.2744 0.2694; 0.1146 0.0075 0.2378; 0.3322 0.8478 0.2321", "O": "0.2146 0.2675 0.7631; 0.2872 0.5781 0.7122; 0.8098 0.5813 0.6900; 0.1716 0.0783 0.6898; 0.2371 0.3647 0.6497; 0.7499 0.8713 0.6495; 0.7434 0.2925 0.6475; 0.2474 0.7944 0.6448; 0.7567 0.5887 0.5967; 0.2406 0.0912 0.5956; 0.2472 0.5570 0.5837; 0.7512 0.0644 0.5822; 0.2457 0.8459 0.5379; 0.7470 0.3556 0.5361; 0.2388 0.2953 0.5289; 0.7493 0.7924 0.5287; 0.7406 0.0891 0.4816; 0.2387 0.5866 0.4810; 0.2420 0.0410 0.4712; 0.7509 0.5519 0.4665; 0.2673 0.3257 0.4262; 0.8080 0.8694 0.4184; 0.2981 0.7896 0.4126; 0.7657 0.2730 0.4113; 0.7811 0.5824 0.3681; 0.3075 0.0984 0.3633; 0.2607 0.5156 0.3566; 0.8405 0.0194 0.3386; 0.3878 0.8087 0.3194; 0.6857 0.3245 0.3165; 0.2142 0.2874 0.2932; 0.2997 0.9709 0.2443", "Hf": "0.0055 0.3392 0.7058; 0.0193 0.8199 0.7015; 0.5089 0.5740 0.6475; 0.4745 0.0795 0.6473; 0.9909 0.3270 0.5905; 0.9892 0.8271 0.5902; 0.4889 0.0724 0.5327; 0.4867 0.5725 0.5321; 0.9935 0.8147 0.4756; 0.9951 0.3182 0.4753; 0.4964 0.0585 0.4208; 0.5085 0.5464 0.4145; 0.0456 0.7971 0.3604; 0.9932 0.2969 0.3578; 0.5106 0.0678 0.3015; 0.4668 0.5430 0.2999"}}, "notes_on_the_results": {"doubts": ["Any faces with which it leaves its phase are passed over, so its faces needn't be those that it has at other thicknesses.", "The bare film that its change counts from is only metastable, 0.30 J/m² over one that has left the phase, in r²SCAN+rVV10.", "No barrier towards the lower film was calculated, so this one may only rest on a shoulder on the way there."]}, "run_times": ["a crystal's r²SCAN+rVV10 relaxation in VASP, with steps from PET-MAD, 6 runs (12 atoms): 264 to 519 s each on 8 vCPUs (AMD EPYC).", "a search of the faces with the learned potential PET-MAD, 6 runs (48 to 60 atoms): 199 to 679 s each on 16 vCPUs (AMD EPYC, Intel Xeon).", "a film's r²SCAN+rVV10 relaxation in VASP, with steps from PET-MAD, 20 runs (48 to 60 atoms): 359 to 2,205 s each on 16 vCPUs (AMD EPYC, Intel Xeon).", "relaxations with the learned potential PET-MAD, 8 runs (48 to 60 atoms): 55 to 169 s each on 8 vCPUs (AMD EPYC, Intel Xeon).", "a film's single points in VASP, in r²SCAN+rVV10, r²SCAN, PBEsol and the LDA, with Bader's charges by critic2, 2 runs (48 to 60 atoms): 530 to 633 s each on 16 vCPUs (AMD EPYC, Intel Xeon).", "a film's one-shot HSE06 single point in VASP, after one in r²SCAN+rVV10, 2 runs (48 to 60 atoms): 748 to 797 s each on 16 vCPUs (AMD EPYC).", "a crystal's single points in VASP, in r²SCAN+rVV10, r²SCAN, PBEsol and the LDA, with Bader's charges by critic2, 2 runs (12 atoms): 172 to 288 s each on 8 vCPUs (AMD EPYC, Intel Xeon).", "a crystal's one-shot HSE06 single point in VASP, after one in r²SCAN+rVV10, 3 runs (12 atoms): 135 to 157 s each on 8 vCPUs (AMD EPYC).", "a crystal's r²SCAN+rVV10 relaxation in VASP, with steps from PET-MAD, 3 runs (12 to 24 atoms): 415 to 482 s each on 16 vCPUs (AMD EPYC).", "a crystal's single points in VASP, in r²SCAN+rVV10, r²SCAN, PBEsol and the LDA, with Bader's charges by critic2 (12 atoms): 176 s on 16 vCPUs (AMD EPYC).", "a film's HSE06 single point in VASP, after one in r²SCAN+rVV10 (48 atoms): 4,043 s on 32 vCPUs (AMD EPYC).", "a crystal's HSE06 single point in VASP, after one in r²SCAN+rVV10 (12 atoms): 984 s on 32 vCPUs (AMD EPYC).", "a molecule's r²SCAN+rVV10 relaxation in VASP, and its single points in the other functionals (2 atoms): 239 s on 16 vCPUs (AMD EPYC)."]}